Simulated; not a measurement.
{"material": "amorphous Al₇₀Mg₂₀Ti₁₀ oxide", "family": "silicate glasses and oxynitrides", "design": {"base": "Al", "second": "Ti", "second_percent": 10, "third": "Mg", "third_percent": 20, "fourth": null, "fourth_percent": 0, "nitrogen": 0}, "nominal_atomic_percent": {"Al": 28.57, "Mg": 8.16, "O": 59.18, "Ti": 4.08}, "method": "The learned potential PET-MAD-S 1.6 cooled 6 melts of about 98 atoms (starting temperature 3000 to 3600 K) at 67 to 78 K/ps, with its pressure corrected to DFT's, to 45% of their starting temperature, and then to 300 K in a few ps. r²SCAN+rVV10 then relaxed each glass's atoms and volume at 0 K. Springs kept the hot anions from pairing. So fast a quench leaves more disorder than a real glass has, and the composition may really crystallise or unmix. VASP then calculated the cells in r²SCAN+rVV10 at one k-point, without spin. A cell counts as relaxed if no force is over 0.15 eV/Å. A learned potential proposes how the ions follow a strain or a field, and directions in which it slides are pinned. That can leave one cell's modulus a fifth too high. The moduli are Voigt's averages, an upper bound. Neighbours are counted within 1.32 times the cation's usual distance to its three nearest anions, and their means are over the cations. The mean bond length averages each kind of bond's median. The formation energy is from the elements' crystals and molecules, whose runs had their own cutoff and k-meshes, with no correction. The electrons' responses are plain r²SCAN's. The spectrum is of independent electrons on a finer mesh, with the empty bands raised by HSE06's shift. Tauc's line is fitted where α is 30,000 to 200,000 per cm, and no gap is given where it ends well below the cells' lowest transitions. The index is at 633 nm, from ε∞ in a finite field, with that spectrum's dispersion.", "check_against_measurements": {"summary": "Against measurements on dense films and bulk glasses of oxides and oxynitrides, this method's mean error, and its root-mean-square error in a change, were: density 1% low and 5% (45 cases); Young's modulus 18% low and 21% (29 cases); index 1% high and 3% (34 cases); dielectric constant κ 3% low and 37% (76 cases); Tauc gap 13% low and 23% (31 cases, and 1 with no value). Over amorphous materials of all sorts, they were 1% high and 2% for 50 bond lengths, and 1% high and 13% for 53 coordination numbers. No formation energy or thermal conductivity was compared.", "properties": {"density": {"bar": "met", "least_change_taken_as_resolved": "12%"}, "Young's modulus": {"bar": "missed, with an error in a change of 21% (23% among films), against a bar of 11% and 64% for predicting no change", "least_change_taken_as_resolved": "26%"}, "refractive index": {"bar": "missed, with an error in a change of 4.1% among films, against a bar of 3.5% and 19% for predicting no change", "least_change_taken_as_resolved": "7%"}, "dielectric constant κ": {"bar": "missed, with an error in a change of 37% (45% among films), against a bar of 15% and 90% for predicting no change", "least_change_taken_as_resolved": "45%"}, "Tauc gap": {"bar": "missed, with an error in a change of 23%, against a bar of 9% and 39% for predicting no change", "least_change_taken_as_resolved": "26%"}, "mean bond length": {"bar": "missed, with an error in a change of 2.7% among films, against a bar of 2% and 22% for predicting no change", "least_change_taken_as_resolved": "4%"}, "mean coordination number": {"bar": "missed, with an error in a change of 13% (15% among films), against a bar of 10% and 69% for predicting no change", "least_change_taken_as_resolved": "17%"}}}, "density_g_per_cm3": {"mean": 3.121, "standard_error": 0.027, "cells": 6}, "youngs_modulus_gpa": {"mean": 135.073, "standard_error": 3.758, "cells": 6}, "refractive_index": {"mean": 1.737, "standard_error": 0.007, "cells": 4}, "static_dielectric_constant": {"mean": 9.373, "standard_error": 0.323, "cells": 4}, "tauc_gap_ev": {"mean": 4.536, "standard_error": 0.068, "cells": 4}, "mean_coordination": {"mean": 4.592, "standard_error": 0.044, "cells": 6}, "mean_bond_length_angstrom": {"mean": 1.858, "standard_error": 0.002, "cells": 6}, "formation_energy_ev_per_atom": {"mean": -3.186, "standard_error": 0.003, "cells": 6}, "reuss_lower_bound_on_youngs_modulus_gpa": 124.602, "neighbours": {"Al": {"O": {"number": 4.399, "median_distance_angstrom": 1.791}}, "Mg": {"O": {"number": 4.917, "median_distance_angstrom": 2.034}}, "O": {"Al": {"number": 2.124, "median_distance_angstrom": 1.791}, "Mg": {"number": 0.678, "median_distance_angstrom": 2.034}, "Ti": {"number": 0.365, "median_distance_angstrom": 1.925}}, "Ti": {"O": {"number": 5.292, "median_distance_angstrom": 1.925}}}, "spectrum": {"note": "Near and below the gap it includes the defect states that so fast a quench leaves.", "photon_energy_ev": [3.5, 4.0, 4.5, 5.0, 5.5, 6.0, 6.5, 7.0, 7.5], "epsilon_2": [0.0, 0.002, 0.007, 0.075, 0.392, 0.749, 1.115, 1.285, 1.43]}, "notes_on_the_results": {"remarks": ["HSE06's highest filled and lowest empty levels at Γ, which may be a defect's, lie 4.01, 5.17, 4.67, 4.86 eV apart in the cells. It puts the six levels on each side of the gap 1.32 eV further apart, on average, than r²SCAN does.", "Tauc's line is fitted to the cells' mean r²SCAN spectrum of independent electrons, raised by that much, where α is 30,000 to 200,000 cm⁻¹. α first reaches 10,000 cm⁻¹ at 5.05 eV and 100,000 cm⁻¹ at 5.85 eV.", "The cells' own indices are 1.750, 1.717, 1.738, 1.741, and those cells' mean density is 3.128 g/cm³."]}, "run_times": ["melt and quench on the learned potential PET-MAD-S 1.6 (with VASP's single points, to correct its pressure), 6 runs (98 atoms): 6,081 to 10,310 s each on 4 vCPUs (AMD EPYC).", "r²SCAN+rVV10 relaxation in VASP, 6 runs (98 atoms): 272 to 665 s each on 16 vCPUs (AMD EPYC).", "r²SCAN response to a field in VASP, 4 runs (98 atoms): 519 to 1,132 s each on 16 vCPUs (AMD EPYC, Intel Xeon).", "r²SCAN+rVV10 force constants in VASP, 4 runs (98 atoms): 461 to 886 s each on 16 vCPUs (AMD EPYC, Intel Xeon).", "r²SCAN+rVV10 elastic constants in VASP, 6 runs (98 atoms): 600 to 907 s each on 16 vCPUs (AMD EPYC, Intel Xeon).", "HSE06 levels in VASP, 4 runs (98 atoms): 106 to 138 s each on 16 vCPUs (AMD EPYC, Intel Xeon).", "r²SCAN optical spectrum in VASP, 4 runs (98 atoms): 257 to 513 s each on 16 vCPUs (AMD EPYC, Intel Xeon)."]}